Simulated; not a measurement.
{"title": "A matched pair for the selective deposition of HfO₂: Hf(MeCp)₂Me₂, with no inhibitor, on H-terminated Si and on SiO₂", "precursor": "Hf(MeCp)₂Me₂ [dimethylbis(methylcyclopentadienyl)hafnium]", "series": ["Selective deposition: Hf(MeCp)₂Me₂ [dimethylbis(methylcyclopentadienyl)hafnium], with no inhibitor, on two surfaces. The first is each member in turn, and the second is amorphous SiO₂ with 4.1 OH per nm²", "Selective deposition: each precursor, with no inhibitor, on two surfaces. The first is Si(100)-(2×1), with one H on each dimer atom, and the second is amorphous SiO₂ with 4.1 OH per nm²"], "method": "Plane-wave PAW DFT, on periodic slabs. Learned potentials quenched any glass and proposed the poses and paths, and r²SCAN+rVV10 refined the lowest, so it gives the structures, bond lengths and charges. The other functionals' energies are single points on those structures, with hybrids only where the slab has a gap. A lower pose or path may exist, and only a few sorts of first reaction were searched.", "known_errors": "Such calculations failed our test of whether they predict a measured selectivity. A kinetic rule, which we fixed beforehand, turned their energies into a call of growth on one surface, on the other, or with no selectivity. It was right for 22 of 50 published cases (44%), where always saying “no selectivity” is right for 25. Of the 25 selective cases it got 6 and had 3 backwards, and it called 9 of the other 25 selective. Where all the functionals agreed it was right for 19 of 38. On 24 further cases it got 11, as does that same guess. This tests the slabs, the energies and that rule together, and says nothing of any one energy's accuracy. The simpler comparisons of rates that are given here weren't tested themselves, and neither they nor the methods' agreement should be read as a forecast of whether or where a film grows. Each surface is one small, ideal patch, which is taken to stay as it is. A rate is that of the most reactive site that was found, however scarce, so a face with few such sites can seem as reactive as one with many. Steps, grain boundaries, dirt, later reactions, the precursor's decomposition in the gas and the growth of nuclei are left out, so a ratio of first steps' rates isn't a film's selectivity. This method's transition states missed our check against measurements: r²SCAN+rVV10 put 18 of 19, mostly of small molecules on silicon and metals, lower against the gas than experiments do, and was off by 0.38 eV on average (76% of their mean size, or 3.7 decades in a rate at 250 °C), and rev-vdW-DF2 by 0.30 eV (59%). A second check judged r²SCAN+rVV10's mean errors by pass marks that we fixed beforehand. Its measurements are mostly of small molecules, and its desorptions mostly of weakly bound ones, near 200 K. The 55 free-energy barriers to desorption from metals were 22% off, mostly too high, which passes, but is no better than guessing one value for all (rev-vdW-DF2 was 30% off, mostly too low, and misses). Without Au and Ag r²SCAN+rVV10's error is 32%, which would miss. The 31 on bare oxides and graphite were 18% off, which passes (rev-vdW-DF2 was 29% off, and misses). The 20 prefactors of desorption were 1.5 decades off, mostly too high, which only just passes, but is no better than guessing one value for all. The 16 free-energy barriers to a first reaction on metals were 26% off, mostly too low, which misses (rev-vdW-DF2 was 26% off, mostly too low, and misses). The 14 free-energy barriers to a layer's decomposition on metals were 51% off, mostly too high, which misses, and is no better than guessing one value for all (rev-vdW-DF2 was 50% off, and misses). The worst was four times too high, in a perfect layer that left its fragments no free site, and 3 more layers gave no value. The 10 chances that a precursor reacts at a collision were 4.2 decades off, too high in 8, which misses, and is no better than guessing one value for all (rev-vdW-DF2 was 4.0 decades off, too high in 8, and misses). About half of those references are our estimates from the dose that saturates a face, whereas the calculation is for its best site. The 12 chances that H₂ or CH₄ reacts at a collision with a metal were 1.6 decades off, too high in 12, which passes (rev-vdW-DF2 was 1.0 decades off, too high in 10, and passes). The 43 full layers' densities were 27% off, which misses. On metals the outcome was right for 42 of 43 molecules that react on heating, and 18 of 27 that leave whole, which misses. Another 5 of its slowest cases hadn't ended. No rate was checked for a precursor of Mo, Ru or Hf, on a native oxide, or for any precursor on a layer. Our H-terminated Si(100) is taken to keep all its H, but a dimer's loss of H₂ costs only 2.2 eV on average in r²SCAN+rVV10. So a hot face has some bare dimers, whose reactions are left out, and can outweigh those that are given. The SiO₂ slab isn't in its lowest form. The values here count from the slab as it was prepared, unless they say otherwise.", "definitions": "Energies are electronic ones, in eV, with no zero-point term. A binding energy, a top and a reaction energy count from the surface and the molecule apart, and are negative where they lie lower. A reaction's top is its highest saddle, or what stands in for one, and its products may lie higher still. Its barrier is that top above the whole molecule's bound state, as it's given. No barrier was searched between that state and the gas or a path's start, so the desorption barrier is taken as the binding's size. A reaction's values are those of the site where its path was followed, and its product may lie lower at another. A table of the fastest reaction's rates takes each method's own fastest at each temperature. A star marks what is bound to the surface, and ·H a molecule or ligand that has taken up a hydrogen.", "rates": {"about": "Rates are by transition-state theory, from each named method's energies on r²SCAN+rVV10's structures, with a value for each temperature. The spread is the range of the methods' logarithms. rev-vdW-DF2 and optB88-vdW are close kin, so their agreement shows little. Gases are ideal, with their translation, rigid rotation, symmetry number and spin. Calculated vibrations are r²SCAN+rVV10's harmonic ones, of the whole molecule and of the surface's light atoms that it engages. A small imaginary one counts as real, and any under 50 cm⁻¹ is raised to that. Estimated vibrations come from a rule of ours, which turns a gas's rigid motions into soft vibrations and is fitted to calculated ones, so their prefactors are only typical ones. On 919 calculated states, most of them outside that fit, it misses the free energy's thermal part by 12% on average (about 13-fold in a rate at 280 °C), and by far more with bulky ligands, so it's shifted to match a like calculated state where there is one. Every site is taken to cover 0.2 nm², to match the calculated one, to ignore its neighbours and to trap each molecule that strikes it while it's empty. Desorption follows from that by detailed balance. “At once” marks a constant over kT/h, about 10¹³ s⁻¹, where this theory fails and no spread is given. A reaction's rate is how fast an unreacted site is converted for good, if that were its only reaction. A product can fall back until its by-product leaves, or until a further step uses it up, which is assumed to take a second. Only the time that a site spends unreacted is counted, so a rate can exceed that step's. The rate includes the wait for a molecule, so it can't exceed the collisions, and methods that all reach that limit may still differ on the barrier. Tunnelling, other conformers and a weakly bound molecule's free gliding are left out, so the spread isn't the whole error. These are single steps on an ideal face, and not rates of growth.", "celsius": [150, 250, 350], "pressures_Pa": {"precursor": 10}}, "surfaces": {"H-terminated Si": {"is": "Si(100)-(2×1), with one H on each dimer atom", "note": "This is the flat monohydride, whereas a wafer that was last cleaned in HF is rougher and richer in H.", "slab's_band_edges_from_the_vacuum_eV": {"r²SCAN+rVV10": {"highest_filled": -5.24, "lowest_empty": -3.56}, "HSE06-D3(BJ)": {"highest_filled": -5.49, "lowest_empty": -3.37}}}, "SiO₂": {"is": "amorphous SiO₂ with 4.1 OH per nm²", "note": "This is one patch of 1.5 nm² of one glass, whose sites differ from each other and from other patches'. It has strained small rings, and hollows about 5 Å deep.", "slab's_band_edges_from_the_vacuum_eV": {"r²SCAN+rVV10": {"highest_filled": -8.15, "lowest_empty": -1.93}, "HSE06-D3(BJ)": {"highest_filled": -9.09, "lowest_empty": -1.75}}}}, "precursor_on_the_clean_surfaces": {"H-terminated Si": {"cell": "1.18 nm², 80 atoms before the gas, 2×2 k-points and 510 eV", "doubts": ["Some of these results are doubtful; see the notes after them."], "whole_molecule": {"shortest_distances_Å": {"its H to the face's H": 2.2}, "binding_energy_eV": {"r²SCAN+rVV10": -0.57, "rev-vdW-DF2": -0.56, "optB88-vdW": -0.8, "HSE06-D3(BJ)": -0.75, "ωB97M-V": -0.74, "spread": "0.24 eV (42%)"}, "vibrations": "calculated", "desorption": {"log10_prefactor_per_second_at_250_C": 17.5, "log10_rate_constant_per_second": {"r²SCAN+rVV10": [11.9, 13.0, "at once"], "rev-vdW-DF2": [12.0, "at once", "at once"], "optB88-vdW": [9.1, 10.7, 11.8], "HSE06-D3(BJ)": [9.7, 11.2, 12.2], "ωB97M-V": [9.8, 11.3, 12.3], "spread": [2.9, null, null]}}}, "fastest_reaction_by_r²SCAN+rVV10_at_250_C": {"equation": "Si–H* + Hf(MeCp)₂Me₂ → Si–Hf(MeCp)₂Me* + CH₄", "sort": "exchange of its Me with the face's Si–H", "lengths_at_its_top_Å": {"Si–H, parting": 1.75, "Hf–C, parting": 2.47, "H–C, forming": 1.54, "Hf–Si, forming": 3.2}, "reaction_energy_with_the_by_product_in_the_gas_eV": {"r²SCAN+rVV10": -1.06, "rev-vdW-DF2": -1.09, "optB88-vdW": -1.22, "HSE06-D3(BJ)": -1.41, "ωB97M-V": -1.22, "spread": "0.35 eV (33%)"}, "desorption_barrier_of_the_by_product_eV": {"r²SCAN+rVV10": 0.18, "rev-vdW-DF2": 0.19, "optB88-vdW": 0.26, "HSE06-D3(BJ)": 0.22, "ωB97M-V": 0.22, "spread": "0.08 eV (44%)"}, "vibrations": "calculated", "log10_prefactor_per_second_at_250_C": 11.8}, "other_reactions": [{"equation": "Si–H* + Hf(MeCp)₂Me₂ → Si–Me* + HfH(MeCp)₂Me", "r²SCAN+rVV10": {"reaction_energy_with_the_by_product_in_the_gas_eV": -0.16}}, {"equation": "Hf(MeCp)₂Me₂ → Hf(MeCp)₂Me* + Me*, opening one of the face's Si–Si bonds", "doubts": ["Some of these results are doubtful; see the notes after them."], "r²SCAN+rVV10": {"reaction_energy_eV": -0.33}, "notes_on_the_results": {"doubts": ["On its path the molecule comes near its periodic image, so the values include that contact."]}}], "notes_on_the_results": {"doubts": ["The bound molecule comes within 2.9 Å of its periodic image, so its energy includes that contact."]}}}, "comparison": {"about": "These are calculated steps on ideal slabs, and no forecast of whether or where a film grows, even where the methods agree. A rule that we built on such steps called 22 of 50 published cases of selective deposition rightly (44%), where always saying “no selectivity” gets 25. What follows comes from the same states as the rates above. The precursor's uptake is how often an empty site gains it for at least a second. Where the bound molecule stays that long, every collision is assumed to count, less any that a calculated saddle before that state turns back. Otherwise it's the collisions times the chance of its likeliest reaction that leaves its central atom there. It has a range where a product can fall back or carry that atom off, or where the whole molecule, if it ignored its neighbours, would fill most sites but leaves within a second, as the further step that uses that state up takes a second or no time. Where r²SCAN+rVV10 has a by-product leave within that second, its calculated exit is the further step, and gives no range.", "log10_of_the_precursor's_uptake_on_H-terminated Si_over_that_on_SiO₂": {"r²SCAN+rVV10": [-11.9, -9.6, -8.0], "rev-vdW-DF2": [-10.4, -8.3, -6.9], "optB88-vdW": [-10.1, -9.3, -8.3], "HSE06-D3(BJ)": [-9.4, -7.8, -6.5], "ωB97M-V": [-11.8, -9.5, -7.9], "spread": [2.5, 1.8, 1.8]}, "at_250_C": "By r²SCAN+rVV10, on H-terminated Si the precursor is taken up by reacting (Si–H* + Hf(MeCp)₂Me₂ → Si–Hf(MeCp)₂Me* + CH₄), at about 10^-7 s⁻¹. On SiO₂ the precursor is taken up by reacting (O–H* + Hf(MeCp)₂Me₂ → O–Hf(MeCp)₂Me* + CH₄), at about 10^2 s⁻¹. Its calculated uptake is at least tenfold faster on SiO₂ by all 5 methods."}, "run_times": {"about": "Measured hours of all the calculations that this pair draws on, most of which other records share. A card is a GPU.", "programs": ["dft", "dft", "PET-MAD-S 1.6.0", "dft-python", "simple-dftd3 1.7"], "r²SCAN+rVV10": {"core_hours": 408.51, "card_hours": 0.21}, "rev-vdW-DF2": {"core_hours": 12.07}, "optB88-vdW": {"core_hours": 13.04}, "HSE06-D3(BJ)": {"core_hours": 34.88, "card_hours": 0.06}, "ωB97M-V": {"core_hours": 176.71, "card_hours": 0.14}, "searches, and other runs": {"core_hours": 358.2, "card_hours": 0.18}}}